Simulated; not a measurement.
{"formula": "Ba3InS4Cl", "space_group": "I4/mcm", "property": "lattice thermal conductivity", "of": {"temperature_K": 600}, "method": {"name": "the phonons' Boltzmann equation with three-phonon, four-phonon and isotope scattering, and wave-like tunnelling between branches, on forces from r²SCAN+rVV10", "program": "The DFT code, phono3py 4.13 and FourPhonon 1.3, with our own scripts for the force constants", "known_error": "In our tests near 300 K, some in PBEsol, crystals that were too anharmonic for this method or had imaginary modes came out at 0.3 to 4 times the measured value."}, "notes": ["An element's sites are numbered in the order in which the structure lists them.", "Wavevectors q are in the reciprocal axes of the conventional cell.", "The remaining notes are on the crystal's structure and ground state.", "The gap in r²SCAN+rVV10 is typically 20 to 30% too narrow, by our tests."], "caution": "Some of these results are doubtful; see the notes after them.", "structure": {"cell": {"a": 8.335, "c": 14.435}, "sites": [["Ba", "4a", 0, 0, 0.25], ["Ba", "8h", 0.1533, 0.6533, 0], ["In", "4b", 0, 0.5, 0.25], ["S", "16l", 0.1597, 0.6597, 0.3574], ["Cl", "4c", 0, 0, 0]], "relaxed_in": "r²SCAN+rVV10", "starting_structure": "a measured one from the Crystallography Open Database"}, "values": {"conductivity_W_per_m_K": null}, "ground_state": {"method": "r²SCAN+rVV10", "program": "dft", "energy_above_hull_meV_per_atom": 0, "magnetic_order": "none"}, "notes_on_the_results": {"notes": ["The conductivity isn't settled, since at 600 K the calculated widths of its phonons are on average 17.0% of their frequencies, counting none as over 100%, and we trust this perturbation theory only up to 8%. Without four-phonon scattering, whose calculated rates are unsure once they are so high, the mean width would be 8.5%. The fitted force constants give no imaginary phonon.", "The solution itself came to 0.44 W/(m K), as a mean over directions. That and the figures below may be far off, and count as no values. In our tests, crystals that were too anharmonic mostly came out at 0.4 to 0.9 times their measured conductivities, but CuI at 4 times. The force constants were fitted to the forces in 66 randomly displaced supercells, with Born charges found by perturbation theory with r²SCAN.", "By direction, the solution came to 0.45 W/(m K) in the plane of a and b, and 0.42 along c.", "The heat capacity is 1.47 MJ/(m³ K). In displacements as large as classical thermal motion's, the cubic forces are 28% of the harmonic ones. The strongest bonds set that figure, which says little of a loosely held atom. Over all the modes, most of which carry little heat, the phonons' widths are on average 17.0% of their frequencies, and would be 8.5% without four-phonon scattering. Four-phonon collisions make 32% of the scattering of those that carry the heat.", "Half of the heat is carried by phonons below 31 cm⁻¹, and nine tenths below 148, in a spectrum that reaches 378 and whose widest gap runs from 207 to 327. Half is carried by free paths of over 3.7 nm, in modes that hold 0.60% of the heat capacity. Half is carried by phonons that are faster than 2.0 km/s, and half by those that live longer than 2.2 ps. These medians follow whichever modes still carry the heat, so more scattering can raise them.", "By frequency, in steps of 25 cm⁻¹ from zero, the shares of the heat are 37, 23, 8, 8, 7, 7, 2, 2 and 0%, with 5% above 225. By branch, counted from the lowest at each wavevector, the first 6 carry 24, 21, 14, 1, 1 and 1%, and the other 48 together 38%.", "These are the 8 modes with the largest shares of the heat on this mesh of 490 wavevectors, each with its number of equivalent wavevectors, its frequency, speed and lifetime, and their joint share: branch 3 at q = (1/7, 0, 0), ×4, 22 cm⁻¹, 3.7 km/s, 6.8 ps, 6.5%; branch 1 at q = (1/7, 0, 0), ×4, 14 cm⁻¹, 2.4 km/s, 14 ps, 5.6%; branch 2 at q = (1/7, 0, 1/5), ×8, 18 cm⁻¹, 2.4 km/s, 7.0 ps, 4.3%; branch 1 at q = (1/7, 0, 1/5), ×8, 16 cm⁻¹, 2.1 km/s, 8.8 ps, 4.2%; branch 3 at q = (1/7, 1/7, 0), ×4, 32 cm⁻¹, 3.7 km/s, 5.2 ps, 4.0%; branch 2 at q = (1/7, 0, 0), ×4, 14 cm⁻¹, 2.4 km/s, 7.8 ps, 3.3%; branch 2 at q = (1/7, 1/7, 1/5), ×8, 21 cm⁻¹, 2.1 km/s, 5.9 ps, 2.7%; branch 1 at q = (1/7, 1/7, 1/5), ×8, 21 cm⁻¹, 2.1 km/s, 4.5 ps, 2.1%. The modes nearest Γ also stand for the longer waves that the mesh misses, so their shares, and those of the lowest frequencies, depend on the mesh. The four-phonon rates are sampled at random, so the lifetime and share of a mode that is scattered mostly that way can be far off.", "It would be 39% higher without four-phonon scattering, the same with one isotope of each element, and the same by relaxation times. Tunnelling between modes gives 55% of it, or 0.24 W/(m K), which is left out of the shares of the heat above. Our own correction for the longest sound waves, which phono3py's mesh samples poorly, gives 7% of the conductivity. In grains of 100 nm, whose walls scatter every phonon, it is 0.42 W/(m K), or 95% as much. That includes 0.24 W/(m K) of tunnelling, which was calculated again with the walls' scattering added to the modes' widths. Of the heat in those grains, tunnelling aside, half is carried below 35 cm⁻¹ and nine tenths below 152, and the lowest three branches carry 55%. With tunnelling, the conductivity within such a grain is 0.42 W/(m K) along a, 0.42 along b and 0.41 along c. Tunnelling isn't calculated again for the mean values without four-phonon scattering and with one isotope of each element, but is held at 0.24 W/(m K).", "By the fitted force constants, the lowest optical mode at Γ is 44 cm⁻¹, moving the atoms mostly along c, with 67% of its kinetic energy on Ba (65% on Ba1) and 25% on Cl; and the lowest mode of the waves that double the cell, at the zone-boundary point q = (0, 0, 1), is 17 cm⁻¹, with 54% of its kinetic energy on Cl, 25% on S and 21% on Ba (21% on Ba1). Under 40 cm⁻¹ the fit can be off by tens of cm⁻¹, and can hide a weak instability. A mode can be low because its atoms are heavy, so these shares needn't show which atom is held most loosely.", "At 600 K its phonons are strongly damped. Heat then also shifts their frequencies, which is left out, and can change the value by a third or more.", "A separate calculation of its harmonic spectrum, by frozen waves, found no imaginary mode at its own wavevectors."]}, "run_times": {"this_property": ["Drawing of randomly displaced supercells: 2 s on 4 vCPUs (AMD EPYC).", "r²SCAN+rVV10 single point, 68 runs: from 7 s (54 atoms, 2 k-points) to 24 s (90 atoms, 4 k-points) on 16 vCPUs (AMD EPYC), summing to 15 min.", "r²SCAN+rVV10 single point, 2 runs (72 atoms, 1 k-point): 18 to 21 s each on 4 vCPUs (AMD EPYC).", "r²SCAN DFPT permittivity and Born charges with their ground state (18 atoms, 16 k-points, further k-points of its own for the field's response): 18 s on 16 vCPUs (Intel Xeon).", "phono3py and FourPhonon, phonon Boltzmann transport with three-phonon scattering and randomly sampled four-phonon processes, after a fit of force constants to given forces (18 atoms, 490 three-phonon q-points): 5.8 min on 16 vCPUs (AMD EPYC).", "Together these used 5.7 vCPU-hours."]}}